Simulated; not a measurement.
{"conductor": "NiAl (CsCl type)", "space_group": "Pm-3m (221)", "shape": "a free-standing wire along [110]", "atoms_in_the_bare_cut's_repeat": "Al29Ni29", "nominal_diameter_nm_at_r²SCAN's_lattice": 1.46, "series": ["The wires of NiAl (CsCl type) along [110]"], "about": "The ballistic conductance counts the channels that are open along the current, with the atoms at rest. It's the most that this perfect periodic structure could pass, with ideal contacts, and isn't a resistivity: a real line conducts far less once it's longer than a mean free path, and roughness can scatter its surface's states most.", "method": "Plane-wave PAW DFT in VASP, in r²SCAN, PBEsol and RPBE, at 450 eV, with the datasets Al and Ni, about 11 Å of vacuum and no dipole correction. The structure is r²SCAN's, and in PBEsol and RPBE it's scaled evenly to that method's own bulk volume, without being relaxed again. The self-consistent run, which gives the work function, has a Gaussian smearing of 0.06 eV, and k-points that span 60 Å or more. In its fixed potential we took the bands and their slopes at 48 k-points in r²SCAN, on a mesh that is 3 times as fine near the Fermi level. Our own script then continued each level linearly across its cell of that mesh, found the chemical potential at 300 K, and averaged the number of open channels over the electrons' energies. The bulk's values are calculated likewise, along the same direction. The nominal diameter and cross-section are those of a cylinder that holds the conductor's atoms at the bulk's mean volume for an atom. The excess energy is at 0 K, over as much of the bulk crystal as its atoms make. 1 fΩ m² is 10⁻¹⁵ Ω m², and one quantum is 77.5 µS.", "structure_found_by": "Of the round cuts of about this diameter through the crystal, we took the one that breaks the fewest bonds for its girth and keeps near the formula, by a count of bonds and not by DFT. It keeps r²SCAN's bulk lattice along its axis, in the shortest repeat. PBEsol relaxed all its atoms, both as cut and from a shaken start with no symmetry. The shaken one ended no lower, to within 15 meV, so r²SCAN then relaxed the other. Longer repeats and other packings weren't searched, so it needn't be the lowest form, and a real wire might reconstruct or break up. r²SCAN's relaxation has 0.1 eV of smearing, and k-points that span 40 Å or more. With those it also tried a start with parallel moments and one with mixed signs. No moment of 0.1 μB stayed that lowers the cell by 3 meV. r²SCAN's final run at that structure had no spin and a conductance along [110] of 0.597 per fΩ m². Another start ended 7 meV lower, with a largest moment of 0.04 μB and a conductance along [110] of 0.619 per fΩ m². On k-points that span 150 Å, a new start gained 8.7 meV at best. We then relaxed it once more, from that other start, with those k-points and the final run's smearing, and with each stage taking the last one's density. It then lay 9 meV below the first of those two states. The results are all at this last structure, where the other methods have no spin. Another magnetic order may be lower still.", "tests": "Our sums gave free electrons' exact conductance within 1% in one, two and three dimensions, but they can miscount at a node or a small gap, usually upwards, unless the mesh there is very fine. Several metals' bulk conductances are within about 1% of those that a second code, our DFT code, gave by another method, and CoSi's and CuAl2's within 3%. A finer mesh moved most tested bulks' by at most about 1%. In six wires, of Cu, Ru, Mo, NiAl, CoSi and NbAs, a cutoff of 600 eV, 5 Å more vacuum or denser k-points in the self-consistent run moved r²SCAN's conductance by at most 1.3%, its excess energy by 0.2% and its work function by 0.09 eV (2%). Two other settings matter more. ", "lab_check": "The conductance hasn't been checked against measurements. The work functions missed our check, on 24 clean faces of ten elements, in films of 1.5 nm or more, against Derry, Kern and Worth's recommended values (as arXiv:1902.07811 quotes them). On average r²SCAN's were 0.28 eV (5.9%) off, PBEsol's 0.20 eV (4.2%) and RPBE's 0.41 eV (8.7%), mostly too low, where our mark was 5%. Their changes between faces were 38 to 43% off, against a mark of 35%, though about 89% had the right sign.", "doubts": ["Some of these results are doubtful; see the notes after them."], "results": {"r²SCAN": {"ballistic_conductance_along": {"[110]": {"in_quanta_of_2e2_over_h": 13.4, "per_area_of_the_cross_section_per_fOhm_m2": 0.62, "the_bulk's_per_fOhm_m2": 1.03, "over_the_bulk's": 0.603, "quanta_with_the_chemical_potential_shifted_by_eV": {"-0.2": 12.9, "-0.1": 13.3, "+0.1": 14.9, "+0.2": 15.6}, "percent_in_the_up_spin": 52, "conductivity_over_the_bulk's_if_all_states_had_one_lifetime": 0.364}}, "density_of_states_at_the_chemical_potential_per_eV_and_atom_of_the_conductor": 0.474, "the_bulk's_density_of_states": 0.391, "work_function_eV": 4.4, "excess_energy_eV_per_atom": 0.466, "excess_energy_per_nominal_surface_J_m2": 2.33, "moments_in_the_atoms'_spheres_muB": {"least": -0.01, "most": 0.04, "sum": 0.51}}, "PBEsol": {"lengths_scaled_by": 1.0003, "ballistic_conductance_along": {"[110]": {"in_quanta_of_2e2_over_h": 13.4, "per_area_of_the_cross_section_per_fOhm_m2": 0.617, "the_bulk's_per_fOhm_m2": 1.03, "over_the_bulk's": 0.598, "quanta_with_the_chemical_potential_shifted_by_eV": {"-0.2": 13.3, "-0.1": 13.7, "+0.1": 16.3, "+0.2": 16.4}, "conductivity_over_the_bulk's_if_all_states_had_one_lifetime": 0.341}}, "density_of_states_at_the_chemical_potential_per_eV_and_atom_of_the_conductor": 0.549, "the_bulk's_density_of_states": 0.401, "work_function_eV": 4.4, "excess_energy_eV_per_atom": 0.469, "excess_energy_per_nominal_surface_J_m2": 2.34}, "RPBE": {"lengths_scaled_by": 1.0186, "ballistic_conductance_along": {"[110]": {"in_quanta_of_2e2_over_h": 13.7, "per_area_of_the_cross_section_per_fOhm_m2": 0.609, "the_bulk's_per_fOhm_m2": 0.997, "over_the_bulk's": 0.611, "quanta_with_the_chemical_potential_shifted_by_eV": {"-0.2": 13.6, "-0.1": 13.7, "+0.1": 16.4, "+0.2": 16.2}, "conductivity_over_the_bulk's_if_all_states_had_one_lifetime": 0.347}}, "density_of_states_at_the_chemical_potential_per_eV_and_atom_of_the_conductor": 0.582, "the_bulk's_density_of_states": 0.425, "work_function_eV": 4.25, "excess_energy_eV_per_atom": 0.39, "excess_energy_per_nominal_surface_J_m2": 1.88}}, "agreement_on_the_conductance_per_area": {"[110]": {"range_across_methods_as_percent_of_their_mean": 2, "it_is": "below the bulk's in every method"}}, "inside_the_wire": {"about": "In r²SCAN. The shares of the conductance along [110] weigh each state by its projections on the atoms' spheres, which favour d orbitals.", "a_bond_joins_atoms_of_the_ideal_cut_within_A": 2.97, "percent_of_the_bulk's_bonds_lost": 18, "mean_change_in_a_bond's_length_percent": -1.0, "widest_distance_across_between_nuclei_A": 13.6, "percent_of_atoms_that_lost_a_bond": 55, "percent_of_the_conductance_on_those": 62}, "structure_in_r²SCAN": {"repeat_A": [[4.0469, 0.0, 0.0]], "currents'_directions": {"[110]": [1.0, 0.0, 0.0]}, "atoms_A": [["Ni", 0.0, 6.275, 10.162], ["Al", 2.023, 6.275, 11.588], ["Al", 2.023, 6.275, 8.754], ["Ni", 2.023, 8.294, 10.175], ["Ni", 2.023, 4.256, 10.175], ["Al", 0.0, 8.276, 11.572], ["Al", 0.0, 4.274, 11.572], ["Ni", 0.0, 6.275, 12.957], ["Al", 0.0, 8.306, 8.727], ["Al", 0.0, 4.243, 8.726], ["Ni", 2.023, 8.303, 13.008], ["Ni", 2.023, 4.246, 13.008], ["Ni", 0.0, 6.275, 7.39], ["Al", 2.023, 6.275, 14.437], ["Ni", 2.023, 8.301, 7.356], ["Ni", 2.023, 4.249, 7.356], ["Ni", 0.0, 10.287, 10.193], ["Ni", 0.0, 2.263, 10.192], ["Al", 2.023, 10.3, 11.587], ["Al", 2.023, 2.25, 11.587], ["Al", 0.0, 8.257, 14.396], ["Al", 0.0, 4.293, 14.396], ["Al", 2.023, 10.261, 8.783], ["Al", 2.023, 2.289, 8.782], ["Ni", 0.0, 10.247, 12.973], ["Ni", 0.0, 2.303, 12.973], ["Al", 2.023, 6.275, 5.951], ["Al", 0.0, 8.345, 5.829], ["Al", 0.0, 4.205, 5.829], ["Ni", 0.0, 10.322, 7.312], ["Ni", 0.0, 6.275, 15.871], ["Ni", 0.0, 2.228, 7.311], ["Al", 2.023, 10.404, 14.501], ["Al", 2.023, 2.146, 14.501], ["Ni", 2.023, 8.344, 15.896], ["Ni", 2.023, 4.205, 15.896], ["Ni", 2.023, 12.22, 10.15], ["Ni", 2.023, 0.33, 10.149], ["Al", 0.0, 12.44, 11.523], ["Al", 0.0, 0.11, 11.523], ["Ni", 0.0, 6.275, 4.623], ["Al", 2.023, 10.264, 5.898], ["Al", 2.023, 2.286, 5.898], ["Al", 0.0, 12.386, 8.725], ["Al", 0.0, 0.164, 8.724], ["Ni", 2.023, 12.228, 12.896], ["Ni", 2.023, 0.322, 12.895], ["Ni", 2.023, 8.157, 4.631], ["Ni", 2.023, 4.393, 4.63], ["Ni", 0.0, 10.185, 15.699], ["Ni", 0.0, 2.366, 15.699], ["Al", 2.023, 6.275, 17.215], ["Ni", 2.023, 12.077, 7.457], ["Ni", 2.023, 0.473, 7.456], ["Al", 0.0, 8.305, 17.17], ["Al", 0.0, 4.246, 17.17], ["Al", 0.0, 12.275, 14.263], ["Al", 0.0, 0.275, 14.263]]}, "notes_on_the_results": {"doubts": ["It has moments in r²SCAN, unlike the bulk in these runs. r²SCAN tends to overestimate a metal's moments, so they may be too large or spurious.", "Only r²SCAN's values are of a state with spin, as the other methods' final runs have none, which is part of their spread.", "In r²SCAN two starts ended in different states of the spins, and this is the lowest that we found."]}, "run_times": ["r²SCAN relaxation of a bulk crystal, in VASP, 2 runs (2 atoms): 11 to 27 s each on 16 vCPUs (AMD EPYC).", "r²SCAN bands of a bulk crystal, in VASP (2 atoms): 209 s on 16 vCPUs (AMD EPYC).", "PBEsol relaxation of a bulk crystal, in VASP, 2 runs (2 atoms): 7 to 8 s each on 16 vCPUs (AMD EPYC).", "PBEsol bands of a bulk crystal, in VASP (2 atoms): 84 s on 16 vCPUs (AMD EPYC).", "RPBE relaxation of a bulk crystal, in VASP, 2 runs (2 atoms): 8 to 10 s each on 16 vCPUs (AMD EPYC).", "RPBE bands of a bulk crystal, in VASP (2 atoms): 85 s on 16 vCPUs (AMD EPYC).", "PBEsol relaxation of a wire, in VASP, 2 runs (58 atoms): 1,832 to 1,882 s each on 32 vCPUs (AMD EPYC).", "r²SCAN relaxation of a wire, in VASP (58 atoms): 2,108 s on 32 vCPUs (Intel Xeon).", "r²SCAN single point of a wire, in VASP, 8 runs (58 atoms): 775 to 16,970 s each on 32 vCPUs (AMD EPYC, Intel Xeon).", "r²SCAN bands of a wire, in VASP, 2 runs (58 atoms): 6,516 to 17,006 s each on 32 vCPUs (AMD EPYC, Intel Xeon).", "r²SCAN single point of a bulk crystal, in VASP (2 atoms): 70 s on 16 vCPUs (AMD EPYC).", "PBEsol bands of a wire, in VASP, 2 runs (58 atoms): 3,804 to 3,982 s each on 32 vCPUs (AMD EPYC).", "PBEsol single point of a bulk crystal, in VASP (2 atoms): 37 s on 16 vCPUs (AMD EPYC).", "RPBE bands of a wire, in VASP, 2 runs (58 atoms): 3,488 to 4,353 s each on 32 vCPUs (AMD EPYC).", "RPBE single point of a bulk crystal, in VASP (2 atoms): 34 s on 16 vCPUs (AMD EPYC).", "relaxation and then bands in VASP, with no result as it passed its time limit: 43,204 s on 32 vCPUs (AMD EPYC).", "r²SCAN relaxation and then bands of a wire, in VASP (58 atoms): 38,537 s on 32 vCPUs (Intel Xeon)."]}